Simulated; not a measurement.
{"formula": "La3NiIr2Zn3", "space_group": "P-62m", "property": "optical response and colour of a metal", "method": {"name": "r²SCAN", "program": "dft", "known_error": "In our tests on 21 metals, its reflectance near 633 nm missed the measured one by 4 percentage points in the median, but by 19 to 28 in copper, TiN and AuAl₂, and in an earlier test by 38 in VN."}, "notes": ["The spectrum is that of independent particles, without local fields or spin–orbit coupling. The free electrons' damping isn't calculated, but taken as 0.1 eV. The transitions between bands are smeared by 0.1 eV, and their lifetimes, which would smooth peaks and dips, are left out.", "A reflectance is a flat surface's at normal incidence, and the colour is that of its mirror reflection in daylight. They and ε are means over polarisations. The film is free-standing and has that mean ε, and the sunlight is AM1.5G. The sphere is far smaller than the wavelength, and a value for a range is a mean over photon energy.", "r²SCAN misplaces the f levels of La, so the transitions from or to them are unreliable.", "The lowest plasmon is taken as the first energy at which ε₁ rises through zero with an ε₂ under 2, or under 5 if that zero is sharp. The strongest peak of energy loss can lie far higher. Over 8 eV ε₁ often grazes zero, so the plasmon can be many eV wide, and another zero could have counted. Its energy hasn't been tested against measurement."], "values": {"unscreened_plasma_energy_of_free_electrons_eV": 3.54, "least_unscreened_plasma_energy_over_polarisations_eV": 3.3, "polarisation_of_plasmon_and_onset": "along c", "lowest_plasmon_eV": 12.81, "interband_onset_eV": null, "reflectance_percent": {"450 nm": 57, "550 nm": 57, "633 nm": 58, "650 nm": 58}, "permittivity_at_633_nm": {"ε1": -1.3, "ε2": 25}, "interband_ε2": {"0.5 eV": 79, "0.75 eV": 42, "1 eV": 38, "1.25 eV": 37, "1.5 eV": 25, "2 eV": 25, "3 eV": 14, "5 eV": 7.7}, "plasmonic_quality_−ε1/ε2_at_633_nm": 0.05, "colour_CIELAB": {"L*": 80, "a*": 2, "b*": 0, "C*": 2}, "sunlight_absorbed_by_an_opaque_piece_percent": 39, "daylight_through_a_10_nm_film_percent": 21, "width_of_hyperbolic_range_eV": 0.0, "absorption_of_a_small_sphere_in_water_um2_per_um3": {"400 to 700 nm": 14, "700 to 1350 nm": 4.9}, "mean_interband_ε2_from_800_to_2500_nm": 41}, "structure": {"cell": {"a": 7.319, "c": 3.975}, "sites": [["La", "3f", 0.4181, 0, 0], ["Ni", "1a", 0, 0, 0], ["Ir", "2d", "1/3", "2/3", 0.5], ["Zn", "3g", 0.7785, 0, 0.5]], "relaxed_in": "r²SCAN", "starting_structure": "a calculated one from the Open Quantum Materials Database"}, "ground_state": {"method": "r²SCAN", "program": "dft", "energy_above_hull_meV_per_atom": 15, "magnetic_order": "none"}, "notes_on_the_results": {"notes": ["The free electrons' plasma energy is 3.54 eV (3.3 across c and 4.0 along c). The plasmon is given for light polarised along c, where the crystal conducts best. That polarisation's ε₁ first rises through zero at 1.26 eV, but with an ε₂ of 27 that is too damped to count as a plasmon. The lowest zero that is sharp, or has little loss, is the plasmon at 12.81 eV.", "For light polarised along c, the ε₂ of the transitions between bands is already over 1 at 0.3 eV, the lowest energy that is looked at, so no onset is given. A clear window, in which it stays under 1 just above the plasmon, is looked for only where the plasmon lies under 5 eV.", "The absorption of a small sphere of it in water has no strong, clear peak between 0.5 and 5 eV, but rises to 70 μm² per μm³ by 5 eV. The sphere's plasmon needs ε₁ near −3.5 and a small ε₂.", "From 1.26 eV to 1.66 eV, ε₁ is negative for one polarisation and positive for another, and that is the widest of several such stretches. But to count as hyperbolic it has to be larger in size than ε₂ in both, and no such range is 0.05 eV wide. Within that stretch it comes nearest at 1.44 eV, where ε is −13 + 28i across c and 6.3 + 28i along c."]}, "run_times": {"this_property": ["r²SCAN single point with independent-particle optics (9 atoms, 396 k-points, 167 bands, k·p interpolation between the k-points): 2.2 min on 4 vCPUs (AMD EPYC)."]}}